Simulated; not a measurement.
{"material": "ScSe on AlGaN₂(000-1)", "family": "contacts to nitride semiconductors", "design": {"semiconductor": "AlGaN2", "face": "(000-1)", "contact": "ScSe"}, "name": "ScSe on AlGaN₂(000-1)", "semiconductor": "AlGaN2", "semiconductor_face": "(000-1)", "contact": "ScSe", "contact_structure": "relaxed from COD 1537916", "contact_space_group": "Fm-3m", "spin": "none, so any magnetic order is left out", "terminating_element": null, "segregated_element": null, "method": "Periodic cells of alternating semiconductor and contact, each with two interfaces and its own orientation of the contact, which takes the strain. The learned potential PET-MAD chose each cell's endings and arrangement. Our DFT code then relaxed all but the semiconductor's middle in r²SCAN (PAW, 480 eV). A barrier joins r²SCAN's Fermi level to the bulk's HSE06 band edges through the electrostatic potential in that middle, with spin–orbit coupling in the valence edge. It is the named face's, and the interface energy is the mean of that face's and the opposite one's. The interface energy is against the bulk semiconductor and the strained contact, whose strain energy is the learned potential's, at the chemical potentials given, which are in the middle of any range that is left free, and against the pure element for any added atoms. That with no reservoir has each cell at the potentials that favour it least, of those that the two crystals allow with the difference between the two mixed elements held as given. A relaxation has settled once its forces are under 0.12 eV/Å and the next step promises under 0.03 eV, or once they are under 0.35 eV/Å and two steps have gained under 0.03 eV.", "check_against_measurements": {"summary": "This method failed its comparison with measurements on such contacts. Against published electron barriers of 13 contacts on GaN and AlN, it was 1.16 eV off (root mean square), though studies of n-type and p-type layers differ by more than that among themselves. Within one study, the difference between two contacts was 1.00 eV off, which is worse than the 0.42 eV of predicting none. AlGaN₂, BN, most compounds and interface energies are unchecked. That comparison came before the search was made to favour stoichiometric faces, and a rerun of most of its cases was still worse than predicting none. The calculated gaps of GaN and AlN are 3.15 and 5.61 eV, against a measured 3.43 (Liu et al., MRS Proceedings) and 6.02 (Physical Review B 82, 075208, 2010). So these values are this method's, and aren't known to be a real contact's.", "properties": {}}, "notes": ["across this face the ordered alloy is a stack of pure planes, and each face is tried with only three of its four endings, so which parent compound's layer the contact meets, and a surplus of up to a plane, needn't be a preference", "on this polar face the barrier is rough, as the potential's slope in the semiconductor's middle is followed in a straight line to the face", "every interface is clean and at 0 K; the search lets the outer 3 to 4 Å of each crystal mix, which for a reactive metal can take up most or all of the contact, as that may be only 11 Å thick", "the search is short and can miss the lowest arrangement, and the barriers have no image lowering or band bending", "the k-mesh is shifted to leave out the zone's centre, so states at a band's very edge aren't sampled; a negative barrier means that the Fermi level lies in the band, and its size is rough", "VASP supplied the band edges' small steps from the k-mesh to the true extrema, and the spin–orbit shift", "the two mixed elements' chemical potentials differ as the energies of formation of AlN and GaN do, or as nearly as the contact allows", "in choosing the cells, any more or less N than a stoichiometric face has was priced at whichever end of the semiconductor's range of chemical potentials favours it least", "AlGaN₂ is an ordered crystal, which stands for the alloy with equal parts", "the search could add or remove outer atoms, so the element that meets the contact needn't be the one that usually ends this face"], "caution": "Some of these results are doubtful; see the notes after them.", "electron_barrier_eV": 1.51, "hole_barrier_eV": 2.67, "hse06_band_gap_eV": 4.18, "interface_energy_J_per_m2": -0.3, "interface_energy_with_no_reservoir_J_per_m2": 0.76, "values_are": "means over the cells", "cells_without_a_result": 0, "barrier_standard_error_eV": 0.28, "barrier_standard_error_is": "from these cells' scatter", "chemical_potentials_against_the_elements_eV": {"Al": -2.6, "Ga": -0.65, "N": -0.65, "Sc": -1.82, "Se": -1.82}, "cells": [{"contact_face": "(100)", "contact_strains_percent": [-0.2, -4.0], "area_angstrom2": 42.8, "formula": "Al21Ga20N45Sc19Se18", "electron_barrier_eV": 1.79, "hole_barrier_eV": 2.39, "interface_energy_J_per_m2": -0.4, "rough_electron_barrier_at_the_opposite_face_eV": 1.43, "k_mesh": [6, 4, 1], "largest_force_eV_per_angstrom": 0.054, "relaxation_settled": true, "thickest_mixed_layer_angstrom": 0.5, "contact_atoms": 37, "contact_atoms_over_3.6_angstrom_from_the_semiconductors": 23, "structure_from_the_learned_potential": {"lattice_angstrom": [[4.718, 2.724, 0.0], [-6.291, 5.448, 0.0], [-0.05, -3.833, 40.19]], "species": ["Se", "Se", "Se", "Sc", "Sc", "Sc", "Se", "Se", "Se", "Sc", "Sc", "Sc", "N", "Al", "N", "Sc", "N", "N", "N", "Al", "Ga", "Ga", "Ga", "N", "N", "N", "N", "N", "Ga", "Ga", "Al", "Al", "Al", "Al", "Al", "N", "N", "N", "N", "N", "Ga", "Ga", "Ga", "Ga", "Ga", "N", "N", "N", "N", "N", "Al", "Al", "Al", "Al", "Al", "N", "N", "N", "N", "N", "Ga", "Ga", "Ga", "Ga", "Ga", "N", "N", "N", "N", "N", "Al", "Al", "Al", "Al", "Al", "N", "N", "N", "N", "N", "Ga", "Ga", "Ga", "Ga", "Ga", "N", "N", "N", "N", "N", "Al", "Al", "Al", "Al", "Sc", "N", "N", "N", "N", "N", "Sc", "Sc", "Sc", "Se", "Se", "Se", "Sc", "Sc", "Se", "Se", "Se", "Sc", "Sc", "Sc", "Se", "Se", "Se", "Sc", "Sc", "Sc", "Se", "Se", "Se"], "cartesian_positions_angstrom": [[1.808, 3.789, -15.558], [-5.504, 5.606, -15.584], [-1.835, 4.698, -15.799], [0.526, 6.076, -15.642], [-0.539, 2.391, -15.655], [-3.154, 6.987, -15.664], [0.48, 6.241, -12.756], [-0.551, 2.366, -12.766], [-3.121, 6.951, -12.876], [-1.694, 4.682, -13.28], [1.507, 2.762, -10.872], [4.685, 2.716, -10.91], [-0.059, 3.688, -9.871], [0.029, 5.46, -10.297], [-3.106, 3.51, -9.82], [-3.172, 5.416, -10.596], [1.507, 0.965, -9.957], [3.134, 3.647, -9.95], [-1.5, 6.37, -9.897], [-1.539, 2.708, -10.336], [1.544, 0.918, -7.969], [3.142, 3.605, -7.958], [-1.573, 6.376, -7.913], [-3.159, 5.465, -7.308], [-1.554, 2.696, -7.276], [4.716, 2.733, -7.287], [-0.006, 5.454, -7.269], [1.581, 2.715, -7.284], [-3.125, 3.626, -7.846], [0.015, 3.631, -7.882], [-3.15, 5.456, -5.38], [-1.565, 2.712, -5.368], [-0.003, 5.449, -5.363], [0.001, 0.004, -5.376], [1.58, 2.72, -5.374], [-4.719, 6.355, -4.819], [-3.142, 3.635, -4.83], [-1.577, 6.358, -4.823], [3.146, 3.626, -4.814], [0.004, 3.629, -4.821], [-4.718, 6.356, -2.846], [-3.145, 3.632, -2.846], [-1.573, 6.356, -2.846], [3.145, 3.632, -2.846], [0.0, 3.632, -2.846], [-3.145, 5.448, -2.178], [-1.573, 2.724, -2.178], [0.0, 5.448, -2.178], [0.0, 0.0, -2.178], [1.573, 2.724, -2.178], [-3.145, 5.448, -0.286], [-1.573, 2.724, -0.286], [0.0, 5.448, -0.286], [0.0, 0.0, -0.286], [1.573, 2.724, -0.286], [-4.718, 6.356, 0.286], [-3.145, 3.632, 0.286], [-1.573, 6.356, 0.286], [3.145, 3.632, 0.286], [0.0, 3.632, 0.286], [-4.718, 6.356, 2.252], [-3.145, 3.632, 2.252], [-1.573, 6.356, 2.252], [3.145, 3.632, 2.252], [0.0, 3.632, 2.252], [-3.145, 5.448, 2.919], [-1.573, 2.724, 2.919], [0.0, 5.448, 2.919], [0.0, 0.0, 2.919], [1.573, 2.724, 2.919], [-3.146, 5.446, 4.802], [-1.572, 2.732, 4.809], [-0.002, 5.447, 4.813], [0.005, -0.003, 4.812], [1.576, 2.724, 4.809], [-4.711, 6.353, 5.393], [-3.151, 3.638, 5.396], [-1.582, 6.348, 5.395], [3.151, 3.638, 5.371], [0.003, 3.63, 5.391], [3.16, 3.649, 7.312], [-4.7, 6.351, 7.35], [-1.586, 6.327, 7.352], [0.011, 3.642, 7.349], [-3.173, 3.645, 7.354], [1.604, 2.732, 7.978], [-1.568, 8.155, 7.969], [-1.589, 2.747, 7.99], [-0.009, 5.449, 8.035], [-3.153, 5.438, 8.108], [1.704, 2.74, 9.849], [4.69, 2.733, 9.825], [-1.588, 2.726, 9.854], [-3.245, 5.466, 10.023], [-0.091, 5.378, 10.143], [3.233, 3.699, 10.462], [1.48, 0.954, 10.504], [0.063, 3.371, 10.513], [-1.799, 6.501, 10.685], [-3.043, 3.666, 10.737], [0.093, 1.854, 11.898], [-2.148, 6.693, 12.675], [-3.053, 3.261, 12.789], [-0.792, 4.574, 13.375], [2.755, 3.549, 13.531], [-4.547, 5.387, 13.537], [2.798, 3.623, 16.165], [-4.521, 5.369, 16.24], [-2.167, 6.745, 16.33], [-3.21, 3.142, 16.337], [0.449, 2.232, 16.351], [-3.208, 3.132, 18.97], [0.448, 2.239, 19.045], [-2.155, 6.746, 19.052], [2.816, 3.58, 19.015], [-4.527, 5.402, 19.079], [-0.853, 4.495, 19.096], [-0.847, 4.501, 21.866], [2.82, 3.587, 21.752], [-4.515, 5.399, 21.893], [0.462, 2.222, 21.796], [-2.162, 6.765, 21.804], [-3.208, 3.138, 21.777]]}, "structure_relaxed_in_r2scan": {"lattice_angstrom": [[4.718, 2.724, 0.0], [-6.291, 5.448, 0.0], [-0.046, -3.764, 40.11]], "species": ["Se", "Se", "Se", "Sc", "Sc", "Sc", "Se", "Se", "Se", "Sc", "Sc", "Sc", "N", "Al", "N", "Sc", "N", "N", "N", "Al", "Ga", "Ga", "Ga", "N", "N", "N", "N", "N", "Ga", "Ga", "Al", "Al", "Al", "Al", "Al", "N", "N", "N", "N", "N", "Ga", "Ga", "Ga", "Ga", "Ga", "N", "N", "N", "N", "N", "Al", "Al", "Al", "Al", "Al", "N", "N", "N", "N", "N", "Ga", "Ga", "Ga", "Ga", "Ga", "N", "N", "N", "N", "N", "Al", "Al", "Al", "Al", "Al", "N", "N", "N", "N", "N", "Ga", "Ga", "Ga", "Ga", "Ga", "N", "N", "N", "N", "N", "Al", "Al", "Al", "Al", "Sc", "N", "N", "N", "N", "N", "Sc", "Sc", "Sc", "Se", "Se", "Se", "Sc", "Sc", "Se", "Se", "Se", "Sc", "Sc", "Sc", "Se", "Se", "Se", "Sc", "Sc", "Sc", "Se", "Se", "Se"], "cartesian_positions_angstrom": [[1.838, 3.734, -15.594], [-5.477, 5.544, -15.596], [-1.77, 4.652, -15.743], [0.592, 6.045, -15.563], [-0.507, 2.322, -15.624], [-3.136, 6.927, -15.614], [0.578, 6.149, -12.786], [-0.482, 2.3, -12.793], [-3.106, 6.93, -12.866], [-1.622, 4.655, -13.214], [1.518, 2.766, -10.88], [4.688, 2.722, -10.888], [-0.058, 3.679, -9.859], [0.014, 5.453, -10.312], [-3.126, 3.496, -9.791], [-3.12, 5.384, -10.617], [1.531, 0.968, -9.956], [3.135, 3.684, -9.954], [-1.492, 6.382, -9.86], [-1.553, 2.75, -10.402], [1.548, 0.922, -7.997], [3.139, 3.623, -7.989], [-1.575, 6.379, -7.918], [-3.163, 5.465, -7.295], [-1.558, 2.704, -7.261], [4.711, 2.744, -7.286], [-0.012, 5.449, -7.249], [1.582, 2.721, -7.287], [-3.135, 3.622, -7.863], [0.008, 3.631, -7.906], [-3.154, 5.458, -5.388], [-1.568, 2.716, -5.372], [-0.007, 5.449, -5.364], [-0.003, 0.01, -5.389], [1.577, 2.723, -5.388], [-4.722, 6.359, -4.809], [-3.144, 3.637, -4.813], [-1.58, 6.363, -4.811], [3.143, 3.63, -4.803], [0.004, 3.63, -4.806], [-4.718, 6.356, -2.846], [-3.145, 3.632, -2.846], [-1.573, 6.356, -2.846], [3.145, 3.632, -2.846], [0.0, 3.632, -2.846], [-3.145, 5.448, -2.178], [-1.573, 2.724, -2.178], [0.0, 5.448, -2.178], [0.0, 0.0, -2.178], [1.573, 2.724, -2.178], [-3.145, 5.448, -0.286], [-1.573, 2.724, -0.286], [0.0, 5.448, -0.286], [0.0, 0.0, -0.286], [1.573, 2.724, -0.286], [-4.718, 6.356, 0.286], [-3.145, 3.632, 0.286], [-1.573, 6.356, 0.286], [3.145, 3.632, 0.286], [0.0, 3.632, 0.286], [-4.718, 6.356, 2.252], [-3.145, 3.632, 2.252], [-1.573, 6.356, 2.252], [3.145, 3.632, 2.252], [0.0, 3.632, 2.252], [-3.145, 5.448, 2.919], [-1.573, 2.724, 2.919], [0.0, 5.448, 2.919], [0.0, 0.0, 2.919], [1.573, 2.724, 2.919], [-3.149, 5.444, 4.808], [-1.576, 2.731, 4.814], [-0.005, 5.445, 4.816], [0.001, -0.007, 4.816], [1.572, 2.722, 4.815], [-4.714, 6.349, 5.386], [-3.158, 3.636, 5.394], [-1.583, 6.343, 5.394], [3.149, 3.638, 5.365], [-0.001, 3.632, 5.387], [3.157, 3.647, 7.313], [-4.703, 6.343, 7.35], [-1.588, 6.319, 7.363], [0.002, 3.644, 7.357], [-3.183, 3.642, 7.363], [1.597, 2.726, 7.951], [-1.571, 8.15, 7.955], [-1.596, 2.745, 7.975], [-0.015, 5.445, 8.055], [-3.157, 5.434, 8.104], [1.696, 2.725, 9.826], [4.674, 2.74, 9.822], [-1.598, 2.71, 9.85], [-3.254, 5.463, 10.038], [-0.095, 5.368, 10.202], [3.206, 3.688, 10.421], [1.47, 0.949, 10.477], [0.059, 3.355, 10.48], [-1.808, 6.508, 10.685], [-3.039, 3.66, 10.74], [0.127, 1.882, 11.914], [-2.107, 6.711, 12.694], [-3.03, 3.294, 12.822], [-0.718, 4.584, 13.316], [2.793, 3.572, 13.477], [-4.515, 5.428, 13.482], [2.831, 3.646, 16.148], [-4.478, 5.39, 16.205], [-2.131, 6.777, 16.218], [-3.165, 3.168, 16.234], [0.492, 2.247, 16.241], [-3.169, 3.151, 18.882], [0.482, 2.266, 18.905], [-2.117, 6.763, 18.931], [2.86, 3.601, 18.955], [-4.49, 5.426, 18.984], [-0.812, 4.514, 18.989], [-0.813, 4.528, 21.759], [2.836, 3.602, 21.708], [-4.482, 5.398, 21.762], [0.491, 2.234, 21.719], [-2.132, 6.777, 21.721], [-3.171, 3.154, 21.703]]}}, {"contact_face": "(111)", "contact_strains_percent": [-5.9, -5.9], "area_angstrom2": 34.3, "formula": "Al15Ga16N34Sc15Se13", "electron_barrier_eV": 1.23, "hole_barrier_eV": 2.95, "interface_energy_J_per_m2": -0.21, "rough_electron_barrier_at_the_opposite_face_eV": 1.7, "k_mesh": [6, 6, 1], "largest_force_eV_per_angstrom": 0.092, "relaxation_settled": true, "thickest_mixed_layer_angstrom": 0.4, "contact_atoms": 28, "contact_atoms_over_3.6_angstrom_from_the_semiconductors": 16, "structure_from_the_learned_potential": {"lattice_angstrom": [[6.291, 0.0, 0.0], [3.145, 5.448, 0.0], [1.543, -1.9, 36.971]], "species": ["Se", "Se", "Se", "Sc", "Sc", "Se", "N", "N", "Sc", "Ga", "Ga", "N", "N", "N", "Ga", "N", "Ga", "Al", "Al", "Al", "Al", "N", "N", "N", "N", "Ga", "Ga", "Ga", "Ga", "N", "N", "N", "N", "Al", "Al", "Al", "Al", "N", "N", "N", "N", "Ga", "Ga", "Ga", "Ga", "N", "N", "N", "N", "Al", "Al", "Al", "Al", "N", "N", "N", "N", "Ga", "Ga", "Ga", "Ga", "N", "N", "N", "N", "Al", "Al", "Al", "Sc", "N", "N", "N", "N", "Sc", "Sc", "Se", "Se", "Se", "Sc", "Sc", "Sc", "Se", "Se", "Se", "Sc", "Sc", "Sc", "Se", "Se", "Se", "Sc", "Sc", "Sc"], "cartesian_positions_angstrom": [[3.708, 5.445, -12.874], [3.715, 1.967, -12.859], [6.804, 3.695, -12.822], [5.946, 1.574, -10.98], [2.807, 0.355, -11.011], [4.752, 3.733, -9.93], [1.572, 1.734, -10.051], [4.726, 0.151, -10.044], [2.245, 3.681, -10.826], [1.57, 1.038, -8.108], [4.717, 0.753, -8.08], [7.861, 2.798, -7.295], [6.355, 0.043, -7.338], [3.082, 0.042, -7.343], [6.203, 3.632, -7.741], [4.723, 2.551, -7.213], [3.238, 3.631, -7.692], [0.019, 0.028, -5.387], [7.863, 2.737, -5.352], [6.275, 5.472, -5.391], [4.723, 2.667, -5.317], [4.718, 0.866, -4.813], [6.28, 3.641, -4.857], [1.574, 0.93, -4.831], [3.159, 3.64, -4.863], [4.718, 0.908, -2.846], [6.291, 3.632, -2.846], [1.573, 0.908, -2.846], [3.145, 3.632, -2.846], [0.0, 0.0, -2.178], [7.864, 2.724, -2.178], [6.291, 5.448, -2.178], [4.718, 2.724, -2.178], [0.0, 0.0, -0.286], [7.864, 2.724, -0.286], [6.291, 5.448, -0.286], [4.718, 2.724, -0.286], [4.718, 0.908, 0.286], [6.291, 3.632, 0.286], [1.573, 0.908, 0.286], [3.145, 3.632, 0.286], [4.718, 0.908, 2.252], [6.291, 3.632, 2.252], [1.573, 0.908, 2.252], [3.145, 3.632, 2.252], [0.0, 0.0, 2.919], [7.864, 2.724, 2.919], [6.291, 5.448, 2.919], [4.718, 2.724, 2.919], [0.001, 0.003, 4.806], [7.863, 2.723, 4.805], [6.292, 5.448, 4.805], [4.721, 2.724, 4.805], [4.718, 0.908, 5.395], [6.292, 3.632, 5.395], [1.573, 0.907, 5.395], [3.146, 3.632, 5.388], [3.145, 3.633, 7.328], [4.703, 0.903, 7.344], [6.293, 3.649, 7.342], [1.586, 0.898, 7.343], [4.718, 2.729, 8.014], [1.575, 2.723, 8.012], [6.287, -0.001, 8.013], [3.145, 0.001, 8.056], [4.726, 2.732, 9.871], [9.428, 5.45, 9.871], [1.575, 2.716, 9.87], [3.146, 0.0, 10.2], [3.145, 3.632, 10.496], [1.4, 0.993, 10.654], [6.307, 3.441, 10.659], [4.876, 1.018, 10.657], [6.291, 1.812, 11.987], [3.139, 3.613, 12.554], [5.217, 0.02, 13.99], [2.072, 1.761, 13.996], [5.277, 3.616, 13.995], [4.175, 1.804, 15.689], [7.347, 3.625, 15.685], [4.188, 5.415, 15.688], [6.284, 5.432, 17.362], [6.287, 1.801, 17.351], [3.138, 3.615, 17.367], [5.243, 3.61, 19.043], [8.382, 5.441, 19.044], [2.086, 1.794, 19.05], [4.179, 1.804, 20.737], [7.339, 3.629, 20.726], [4.191, 5.417, 20.728], [6.279, 5.43, 22.393], [6.303, 1.801, 22.344], [3.127, 3.62, 22.398]]}, "structure_relaxed_in_r2scan": {"lattice_angstrom": [[6.291, 0.0, 0.0], [3.145, 5.448, 0.0], [1.155, -1.856, 36.94]], "species": ["Se", "Se", "Se", "Sc", "Sc", "Se", "N", "N", "Sc", "Ga", "Ga", "N", "N", "N", "Ga", "N", "Ga", "Al", "Al", "Al", "Al", "N", "N", "N", "N", "Ga", "Ga", "Ga", "Ga", "N", "N", "N", "N", "Al", "Al", "Al", "Al", "N", "N", "N", "N", "Ga", "Ga", "Ga", "Ga", "N", "N", "N", "N", "Al", "Al", "Al", "Al", "N", "N", "N", "N", "Ga", "Ga", "Ga", "Ga", "N", "N", "N", "N", "Al", "Al", "Al", "Sc", "N", "N", "N", "N", "Sc", "Sc", "Se", "Se", "Se", "Sc", "Sc", "Sc", "Se", "Se", "Se", "Sc", "Sc", "Sc", "Se", "Se", "Se", "Sc", "Sc", "Sc"], "cartesian_positions_angstrom": [[4.101, 5.414, -12.963], [4.094, 1.925, -12.953], [7.251, 3.664, -12.911], [6.297, 1.512, -11.005], [3.154, 0.357, -11.016], [5.218, 3.672, -10.05], [1.826, 1.61, -10.015], [4.977, 0.232, -10.019], [2.545, 3.656, -10.56], [1.617, 1.024, -8.062], [4.777, 0.785, -8.055], [7.81, 2.768, -7.239], [6.388, 0.034, -7.305], [3.138, 0.031, -7.321], [6.191, 3.621, -7.756], [4.668, 2.596, -7.238], [3.15, 3.626, -7.94], [0.027, 0.014, -5.408], [7.853, 2.735, -5.361], [6.288, 5.47, -5.396], [4.696, 2.683, -5.364], [4.727, 0.881, -4.796], [6.266, 3.64, -4.819], [1.582, 0.922, -4.798], [3.144, 3.64, -4.81], [4.718, 0.908, -2.846], [6.291, 3.632, -2.846], [1.573, 0.908, -2.846], [3.145, 3.632, -2.846], [0.0, 0.0, -2.178], [7.864, 2.724, -2.178], [6.291, 5.448, -2.178], [4.718, 2.724, -2.178], [0.0, 0.0, -0.286], [7.864, 2.724, -0.286], [6.291, 5.448, -0.286], [4.718, 2.724, -0.286], [4.718, 0.908, 0.286], [6.291, 3.632, 0.286], [1.573, 0.908, 0.286], [3.145, 3.632, 0.286], [4.718, 0.908, 2.252], [6.291, 3.632, 2.252], [1.573, 0.908, 2.252], [3.145, 3.632, 2.252], [0.0, 0.0, 2.919], [7.864, 2.724, 2.919], [6.291, 5.448, 2.919], [4.718, 2.724, 2.919], [-0.001, 0.001, 4.81], [7.863, 2.722, 4.81], [6.291, 5.448, 4.81], [4.72, 2.724, 4.81], [4.717, 0.908, 5.389], [6.292, 3.632, 5.389], [1.573, 0.907, 5.389], [3.146, 3.632, 5.384], [3.146, 3.632, 7.335], [4.702, 0.902, 7.353], [6.295, 3.648, 7.353], [1.585, 0.896, 7.353], [4.72, 2.728, 8.001], [1.576, 2.72, 8.001], [6.286, -0.001, 8.002], [3.146, -0.0, 8.049], [4.721, 2.734, 9.876], [9.426, 5.444, 9.876], [1.581, 2.716, 9.876], [3.146, -0.001, 10.228], [3.146, 3.631, 10.471], [1.399, 0.988, 10.633], [6.309, 3.44, 10.633], [4.875, 1.018, 10.632], [6.289, 1.814, 12.009], [3.152, 3.63, 12.561], [5.219, 0.033, 13.943], [2.085, 1.767, 13.948], [5.295, 3.629, 13.947], [4.203, 1.786, 15.62], [7.332, 3.645, 15.613], [4.212, 5.442, 15.612], [6.299, 5.446, 17.309], [6.296, 1.812, 17.304], [3.154, 3.624, 17.305], [5.284, 3.651, 18.999], [8.385, 5.451, 18.998], [2.086, 1.783, 18.996], [4.199, 1.82, 20.662], [7.357, 3.633, 20.661], [4.193, 5.423, 20.661], [6.271, 5.442, 22.328], [6.336, 1.801, 22.288], [3.124, 3.627, 22.339]]}}], "notes_on_the_results": {"notes": ["in cells 1 and 2 one or more of the contact's atoms have at least four N neighbours, as in their nitride, which the mixed layer's thickness can miss; the barrier is that of this reacted interface", "in cells 1 and 2 the two interfaces together hold much more N than the semiconductor's formula gives, as the search could add and remove atoms; a real contact with less N to draw on could have another barrier", "a negative interface energy may mean that the two crystals gain by reacting, or may come from where a free chemical potential was put in its range. The barrier is that of the arrangements found, and another search could give a different one", "the search could add or remove atoms at the chemical potentials given, as if from a reservoir, and the interface energy includes what that gained; had the two crystals been their only source, with pure elements left over or the alloy's proportions shifted, the same cells would give 0.76 J/m², or less if those elements reacted in turn"]}, "run_times": ["structure search with the learned potential PET-MAD, 2 runs (93 to 123 atoms): 432 to 454 s each on 16 vCPUs (Intel Xeon).", "r²SCAN relaxation in our DFT code, 2 runs (93 to 123 atoms): 212 to 353 s each on 16 vCPUs (AMD EPYC, Intel Xeon).", "r²SCAN single point in our DFT code (123 atoms): 846 s on 16 vCPUs (Intel Xeon).", "r²SCAN single point in our DFT code (93 atoms): 107 s on 16 vCPUs (AMD EPYC)."]}